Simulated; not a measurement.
{"formula": "BiMn2I8", "space_group": "C2/m", "property": "altermagnetism and spin splitting", "method": {"name": "r²SCAN+U+rVV10 (U = 1.7 eV on Mn)", "program": "dft", "known_error": "Its classing of a given order agreed with a second analysis for all 137 antiferromagnets in our tests, so it is as sure as the calculated order and structure."}, "notes": ["In the calculated order, spins are opposed in all of the Mn–Mn pairs at 5.45 Å and in none at 6.29 Å. The real crystal's pattern can be another.", "The values leave out spin–orbit coupling.", "The remaining notes are on the crystal's structure and ground state.", "In our tests on five chlorides and bromides, the gap in r²SCAN with a U was up to 1.5 eV too narrow.", "With spin–orbit coupling a gap in r²SCAN+U+rVV10 is usually too narrow, so it needn't be nearer the real one than the gap without.", "r²SCAN+U+rVV10 can choose the wrong magnetic order, or give one to a crystal that really has none."], "caution": "The crystal's structure or ground state is in some doubt; see the notes after the results.", "structure": {"cell": {"a": 12.156, "b": 11.495, "c": 7.001, "beta": 99.95}, "sites": [["Bi", "2a", 0, 0, 0], ["Mn", "4i", 0.2199, 0, 0.6655], ["I", "4i", 0.2275, 0, 0.2811], ["I", "4i", 0.4423, 0, 0.7736], ["I", "8j", 0.1074, 0.1865, 0.7746]], "relaxed_in": "r²SCAN+U+rVV10 (U = 1.7 eV on Mn)", "starting_structure": "a calculated one from the Alexandria database"}, "values": {"is_altermagnet": false, "largest_spin_moment_within_a_sphere_μB": 4.46}, "ground_state": {"method": "r²SCAN+U+rVV10", "program": "dft", "energy_above_hull_meV_per_atom": 115, "magnetic_order": "antiferromagnetic"}, "notes_on_the_results": {"notes": ["It isn't an altermagnet, since a translation takes one spin's atoms to the other's, which makes the two spins' bands the same at every k-point. None of the orders that were searched is one.", "The remaining notes are on the crystal's structure and ground state.", "The ground state's band edges weren't searched for again with spin–orbit coupling, so its gap with that may be too wide."]}}